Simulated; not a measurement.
{"formula": "Mg2Pd5", "space_group": "C2/c", "property": "electric field gradients and quadrupole couplings", "method": {"name": "r²SCAN", "program": "our DFT code", "known_error": "In our tests on 74 crystals, 83 quadrupole couplings of various elements lay typically 10% from the measured ones, and within 25% four times in five, though small ones can be far off."}, "notes": ["The gradients are for atoms at rest. Vzz is the tensor's principal value of largest size. A coupling is the size of eQVzz/h, for the isotope's tabulated quadrupole moment Q (Stone, IAEA, INDC(NDS)-0833, 2021). A site's number counts its element's sites in the structure's order."], "caution": "Some of these results are doubtful; see the notes after them.", "values": {"sites": {"Mg": {"Vzz_1e21_V_per_m2": -0.23, "asymmetry": 0.57, "Vzz_axis": "towards a neighbouring Pd", "isotope": "25Mg", "quadrupole_coupling_size_MHz": 1.12, "highest_NQR_line_MHz": 0.317}, "Pd1": {"Vzz_1e21_V_per_m2": -5.8, "asymmetry": 0.81, "isotope": "105Pd", "quadrupole_coupling_size_MHz": 92.6, "highest_NQR_line_MHz": 25.3}, "Pd2": {"Vzz_1e21_V_per_m2": 2.67, "asymmetry": 0.36, "isotope": "105Pd", "quadrupole_coupling_size_MHz": 42.6, "highest_NQR_line_MHz": 12.5}, "Pd3": {"Vzz_1e21_V_per_m2": -2.49, "asymmetry": 0.9, "isotope": "105Pd", "quadrupole_coupling_size_MHz": 39.8, "highest_NQR_line_MHz": 10.7}}}, "structure": {"cell": {"a": 12.483, "b": 4.721, "c": 7.297, "beta": 94.51}, "sites": [["Mg", "8f", 0.0789, 0.191, 0.1038], ["Pd", "4e", 0, 0.6915, 0.25], ["Pd", "8f", 0.1397, 0.3172, 0.4601], ["Pd", "8f", 0.2142, 0.1769, 0.8182]], "relaxed_in": "r²SCAN", "starting_structure": "a calculated one from the Alexandria database"}, "ground_state": {"method": "r²SCAN", "program": "our DFT code", "energy_above_hull_meV_per_atom": 29, "magnetic_order": "none"}, "notes_on_the_results": {"notes": ["At Mg, a coarser mesh of k-points changes the gradient by 6%.", "The gradient at Pd1, Pd2 and Pd3 is what is left of large parts that cancel. In our repeats of gradients over 0.3 × 10²¹ V/m² that passed our other checks, our DFT code's and VASP's sizes differed by over a quarter at 3 of 36 sites of Pd and 12 of 55 of Pt.", "At Pd1, Pd2 and Pd3, a coarser mesh of k-points may change the gradient by up to a quarter, or by 0.04 × 10²¹ V/m² where it is small.", "Where the asymmetry is near 1, Vzz's sign and axis say little."]}, "run_times": {"this_property": ["Our DFT code, r²SCAN single point with electric field gradients, 2 runs (14 atoms): 24 s (900 k-points) and 35 s (480 k-points) on 16 vCPUs."]}}